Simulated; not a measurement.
{"formula": "LiPa2TaO8", "space_group": "Cmmm", "property": "refractive index and optical absorption", "method": {"name": "r²SCAN by independent particles, moved to HSE06's gap, without excitons, local fields, phonons or spin–orbit coupling", "program": "dft", "known_error": "In our tests on 54 crystals with direct gaps over 1.2 eV, it missed the refractive index measured below the gap by 3% on average, while Abbe numbers were about a quarter too high, and absorption near the edge was often only half the measured."}, "notes": ["If p, d or f levels of Pa form a band edge, spin–orbit coupling mixes them, which can brighten a weak or forbidden transition, though not one that parity forbids, and can shrink the spread between polarisations. r²SCAN misplaces the f levels of Pa, so the transitions from or to them are unreliable.", "The onsets share the error of HSE06's gap. In our three tests on gaps that end in an empty f level, HSE06 without spin–orbit coupling lay 0 to 1.1 eV above the measured optical gap.", "Coordinates of k are in the reciprocal axes of the conventional cell.", "The remaining notes are on the crystal's structure and ground state.", "Few compounds of Pa have been made, so a missing competing phase is likelier than usual.", "Where empty 5f levels set the gap, that in r²SCAN can be far narrower than a hybrid functional's, and we haven't tested it against measurement.", "With spin–orbit coupling a gap in r²SCAN is usually too narrow, so it needn't be nearer the real one than the gap without."], "caution": "Some of these results are doubtful; see the notes after them.", "values": {"refractive_index_at_long_wavelengths": 2.08, "electronic_permittivity": 4.33, "refractive_index_at_589_nm": 2.13, "refractive_index_at_589_nm_by_polarisation": {"along a": 2.01, "along b": 2.18, "along c": 2.2}, "birefringence_at_long_wavelengths": 0.182, "birefringence_at_589_nm": 0.195, "abbe_number": 29, "onset_of_direct_absorption_at_1_per_μm_eV": 4.75, "onset_above_band_gap_eV": 0.26, "onset_of_direct_absorption_at_10_per_μm_eV": 5.14, "direct_absorption_at_589_nm_per_μm": 0, "efficiency_of_an_ideal_solar_cell_0.5_μm_thick_by_direct_absorption_percent": 0.0}, "structure": {"cell": {"a": 6.671, "b": 6.897, "c": 7.09}, "sites": [["Li", "2a", 0, 0, 0], ["Pa", "4l", 0, 0.5, 0.2443], ["Ta", "2d", 0, 0, 0.5], ["O", "4g", 0.3073, 0, 0], ["O", "4h", 0.298, 0, 0.5], ["O", "8n", 0, 0.1936, 0.2921]], "relaxed_in": "r²SCAN", "starting_structure": "a calculated one from the Alexandria database"}, "ground_state": {"method": "r²SCAN", "program": "dft", "energy_above_hull_meV_per_atom": 99, "magnetic_order": "none"}, "notes_on_the_results": {"notes": ["Every transition is moved up by 1.29 eV, which makes the least direct gap 4.59 eV, as in HSE06. The band gap in HSE06 is 4.49 eV, and without phonons nothing is absorbed between the two.", "The transition across r²SCAN's least direct gap, at the zone-boundary point k = (0, 1, 0), is forbidden or nearly so: its Kane energy 2|p|²/m is under 0.01 eV. The first transition at that point whose mean Kane energy is 1 eV or more lies 0.94 eV higher.", "Some polarisation reaches 1 per μm at 4.70 eV, and at 4.94 eV all of them do, a spread of 0.24 eV. By axis, it is first reached at 4.91 eV along a, 4.70 eV along b and 4.94 eV along c.", "Up to 12 eV, the mean ε₂, smoothed by 0.1 eV, has peaks of 6.3 at 6.6 eV and 4.2 at 10.5 eV.", "Spin–orbit coupling, which is left out, narrows the least direct gap by 0.20 eV, and may move the onsets by as much."]}, "run_times": {"this_property": ["HSE06 single point with band energies (12 atoms, 32 k-points, bands at 3 k-points): 28 s on 16 vCPUs (Intel Xeon).", "r²SCAN single point with independent-particle optics (12 atoms, 108 k-points, 110 bands, k·p interpolation between the k-points): 47 s on 4 vCPUs (Intel Xeon).", "r²SCAN single point with independent-particle optics (12 atoms, 108 k-points, 1 k-point for the optics, 49 empty bands): 19 s on 4 vCPUs (Intel Xeon).", "Together these used 12 vCPU-minutes."]}}